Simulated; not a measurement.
{"formula": "Dy2O2S", "space_group": "P-3m1", "property": "band gap under pressure", "method": {"name": "r²SCAN, from cells of slightly less and more volume with the shape and atoms relaxed, at 0 K", "program": "our DFT code", "known_error": "In our tests of r²SCAN on nine mostly stiff crystals without moments, the gap's dE/d ln V was on average 1.0 eV from the measured one and its dE/dP 7 meV per GPa, though a soft crystal's error per GPa can be many times that; none of those tests used our PAW files with 4f in the core."}, "notes": ["With 4f held in the core, the band edges are those of the other electrons, and the real crystal may have a 4f level between them.", "The remaining notes are on the crystal's structure and ground state.", "Dy is calculated as trivalent, with its 4f electrons held in the core, so their moment and levels are left out. Its PAW file is pslibrary's, regenerated with an added f projector that was set by agreement with VASP.", "The gap in r²SCAN is usually too narrow, but the 4f levels that are left out, above all Pr's and Tb's, can really lie inside a wide gap, and make the real one narrower still."], "caution": "The crystal's structure or ground state is in some doubt; see the notes after the results.", "structure": {"cell": {"a": 3.786, "c": 6.583}, "sites": [["Dy", "2d", "1/3", "2/3", 0.283], ["O", "2d", "1/3", "2/3", 0.6289], ["S", "1a", 0, 0, 0]], "relaxed_in": "r²SCAN", "starting_structure": "a calculated one from the Materials Project"}, "values": {"gap_slope_with_pressure_meV_per_GPa": 17.6, "gap_slope_with_log_volume_eV": -2.32, "least_direct_gap_slope_with_log_volume_eV": -3.37, "hydrostatic_bulk_modulus_GPa": 132}, "ground_state": {"method": "r²SCAN", "program": "our DFT code", "energy_above_hull_meV_per_atom": 0, "band_gap_eV": 3.38, "magnetic_order_without_4f_moments": "none"}, "notes_on_the_results": {"notes": ["With 2% less and more volume (steps of 0.02 in ln V), and the shape and atoms relaxed, the pressure changes by +2.75 and −2.52 GPa, which is a bulk modulus of 132 GPa. Each 1% of volume changes a by 0.32% and c by 0.36%.", "The r²SCAN gap changes by +45 meV when squeezed and by −48 meV when stretched, so dE/d ln V is −2.32 eV and dE/dP is 17.6 meV per GPa.", "The least direct gap changes by +65 meV when squeezed and by −70 meV when stretched, so its dE/d ln V is −3.37 eV and its dE/dP is 25.6 meV per GPa.", "The remaining notes are on the crystal's structure and ground state.", "Learned potentials relaxed some other structures of this formula and put them higher, and DFT didn't calculate them, so one may still be lower."]}, "run_times": {"this_property": ["Our DFT code, r²SCAN relaxation in a fixed cell, 5 runs (5 atoms, 576 k-points): from 8 s (1 step) to 16 s (3 steps) on 4 vCPUs (AMD EPYC), summing to 57 s.", "Our DFT code, r²SCAN single point with band energies, 3 runs (5 atoms, 144 k-points): from 8 s (bands at 39 k-points) to 9 s (bands at 52 k-points) on 4 vCPUs (AMD EPYC), summing to 26 s.", "Together these used 5.5 vCPU-minutes."]}}